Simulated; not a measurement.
{"formula": "NaNO", "space_group": "P2_1/c", "property": "relaxed structure and formation energy", "method": {"name": "r²SCAN", "program": "dft", "known_error": "On oxides and halides in our tests, it missed measured formation enthalpies by 0.07 eV per atom and volumes by 1% on average. Its competing phases and elements may have used any of our builds. Put on one zero, their energies agreed within 0.13 meV per atom in nine of ten, but about one magnetic run in fifty ended in another state."}, "notes": ["A learned potential took the relaxation's first steps, and DFT finished it. No distortion of lower symmetry was looked for, except any that an order of spins or orbitals brings, so the crystal may be unstable against one.", "The hull is built from a list of measured and predicted phases of these elements, in the same method. Most of those were relaxed by a learned potential and then loosely by DFT, which in a few left the potential's cell as it was.", "A label such as Na1 counts that element's sites, in the structure's order.", "The formation energy is relative to bcc Na, N₂ molecules and O₂ molecules.", "Our list of phases has no other structure of this formula, so none was compared.", "The gap in r²SCAN is typically 20 to 30% too narrow, by our tests."], "structure": {"cell": {"a": 5.087, "b": 9.138, "c": 6.034, "beta": 98.73}, "sites": [["Na", "4e", 0.1808, 0.0644, 0.2811], ["Na", "4e", 0.2886, 0.7487, 0.9356], ["N", "4e", 0.2837, 0.1715, 0.8435], ["N", "4e", 0.4043, 0.0716, 0.7528], ["O", "4e", 0.0271, 0.1526, 0.8626], ["O", "4e", 0.2704, 0.5495, 0.1783]], "relaxed_in": "r²SCAN", "before_relaxation": {"source": "a calculated one from the Open Quantum Materials Database", "space_group": "P2_1/c", "cell": {"a": 5.064, "b": 9.115, "c": 5.995, "beta": 98.85}, "sites": [["Na", "4e", 0.1817, 0.0646, 0.2808], ["Na", "4e", 0.292, 0.7471, 0.9324], ["N", "4e", 0.2822, 0.1729, 0.8456], ["N", "4e", 0.4052, 0.0728, 0.7522], ["O", "4e", 0.0244, 0.1515, 0.8684], ["O", "4e", 0.2715, 0.5503, 0.1781]]}}, "values": {"formation_energy_eV_per_atom": -0.816, "energy_above_hull_meV_per_atom": 72, "cohesive_energy_eV_per_atom": 3.72, "band_gap_eV": 3.77, "gap_is_direct": false, "least_direct_gap_eV": 3.87, "density_g_per_cm3": 2.54, "volume_Å3_per_atom": 11.55, "magnetic_order": "none", "dimensions_of_bonding": 3, "is_polar": false, "nearest_neighbours_Å": {"N–N": 1.27, "N–O": 1.34, "Na–O": 2.34}, "neighbours": {"Na1": "6 O at 2.35 to 2.77 Å and 4 N (2 at 2.48 to 2.49 and 2 at 2.90 to 2.94 Å) [2 more N at 3.20 Å]", "Na2": "4 O at 2.34 to 2.40 Å and 3 N (1 at 2.48, 1 at 2.63 and 1 at 2.79 Å) [1 more N at 3.03 Å]", "N1": "1 N at 1.27 Å, 1 O at 1.34 Å (N–N–O 119°) and 3 Na (1 at 2.48, 1 at 2.49 and 1 at 2.94 Å)", "N2": "1 N at 1.27 Å, 1 O at 1.34 Å (N–N–O 119°) and 4 Na at 2.48 to 2.90 Å", "O1": "1 N at 1.34 Å and 5 Na at 2.34 to 2.77 Å", "O2": "1 N at 1.34 Å and 5 Na at 2.35 to 2.77 Å"}, "shortest_distances_of_other_pairs_Å": {"Na–Na": 3.02}, "lowest_mixture_of_other_formulas": [{"formula": "Na3NO4", "space_group": "Pbca", "share_of_atoms": 0.533, "formation_energy_eV_per_atom": -1.149, "structure_is_from": "the Materials Project"}, {"formula": "N2", "space_group": "Pa-3", "share_of_atoms": 0.267, "formation_energy_eV_per_atom": -0.016, "structure_is_from": "the Materials Project"}, {"formula": "Na2O", "space_group": "Fm-3m", "share_of_atoms": 0.2, "formation_energy_eV_per_atom": -1.356, "structure_is_from": "the Materials Project"}], "energy_above_that_mixture_meV_per_atom": 72}, "measured": ["Measured on Na2N2O2 (phase not stated): density 2.466 g/cm³ (303 K)."], "notes_on_the_results": {"notes": ["Through its 6 O, Na1 shares a face with 1 Na, edges with 5 Na, and corners with 11 Na (Na–O–Na 83 to 167°). Through its 4 O, Na2 shares a face with 1 Na, edges with 4 Na, and corners with 5 Na (Na–O–Na 83 to 154°). That count leaves out N.", "No moments survive from a start with parallel spins.", "The band gap is indirect, from a point near k = (0.5, 0.39, 0) to Γ. The least direct gap lies at Γ. Here k is in the reciprocal axes of the conventional cell."]}, "run_times": {"relaxation_and_ground_state": ["The learned potential PET-MAD, first guess at the structure, which DFT may not use (24 atoms): 14 s on 4 vCPUs (AMD EPYC).", "r²SCAN single point, 2 runs (24 atoms): 7 s (40 k-points, spin-polarised) and 15 s (144 k-points) on 16 vCPUs (AMD EPYC).", "r²SCAN relaxation (24 atoms, 40 k-points, 11 steps): 10 s on 16 vCPUs (AMD EPYC).", "r²SCAN single point with band energies, 2 runs (24 atoms, 40 k-points): 8 s (bands at 37 k-points) and 11 s (bands at 99 k-points) on 16 vCPUs (AMD EPYC).", "r²SCAN single point with band energies (24 atoms, 40 k-points, bands at 9 k-points): 14 s on 4 vCPUs (AMD EPYC).", "Together these used 15 vCPU-minutes."]}}